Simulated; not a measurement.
{"formula": "TlGaTe2", "space_group": "I4/mcm", "property": "surface energy and band edges", "of": {"face": "(1 0 0)", "termination": "Te, with TlGa at 1.43 Å beneath it as cut"}, "method": {"name": "r²SCAN+rVV10 on a slab, with HSE06 for the band edges that are marked so", "program": "dft", "known_error": "In our tests on ten faces, ionisation energies were on average 0.4 eV off in HSE06 and 0.8 in r²SCAN, and up to 1.1 and 1.7 too low (MgO), and seven faces' affinities 0.3 and 0.4 eV off on average, and up to 0.9 and 1.2; the surface energy is untested."}, "notes": ["The cut breaks 13.8 Tl–Te (3.58 Å) bonds per nm², for the two new faces together.", "The slab is bare and stoichiometric. A learned potential (PET-OMat) chose its cut and starting positions, from which r²SCAN+rVV10 relaxed it, with its middle held. A reconstruction may have been missed.", "The remaining notes are on the crystal's structure and ground state.", "Without spin–orbit coupling, a narrow gap in r²SCAN+rVV10 of a compound of Sb, Te, Hg or Tl can be too wide as well as too narrow.", "With spin–orbit coupling a gap in r²SCAN+rVV10 is usually too narrow, so it needn't be nearer the real one than the gap without."], "values": {"surface_energy_J_per_m2": 0.32, "ionisation_energy_eV": 5.37, "electron_affinity_eV": 4.71, "ionisation_energy_hse06_eV": 5.47, "electron_affinity_hse06_eV": 4.57, "gap_at_face_eV": 0.67, "tensile_surface_stress_averaged_over_directions_N_per_m": 0.3, "outer_atoms_move_out_from_slab_middle_A": {"Te": 0.01}}, "structure": {"cell": {"a": 8.465, "c": 6.837}, "sites": [["Tl", "4a", 0, 0, 0.25], ["Ga", "4b", 0, 0.5, 0.25], ["Te", "8h", 0.1691, 0.6691, 0]], "relaxed_in": "r²SCAN+rVV10", "starting_structure": "a measured one from the Crystallography Open Database", "slab": {"atoms": 40, "thickness_A": 21.2, "surface_cell": {"a": 6.84, "b": 8.47, "gamma": 90.0}}}, "ground_state": {"method": "r²SCAN+rVV10", "program": "dft", "energy_above_hull_meV_per_atom": 0, "magnetic_order": "none"}, "notes_on_the_results": {"notes": ["The values leave out spin–orbit coupling, which takes the crystal's gap from 0.67 to 0.55 eV, and can move both band edges."]}, "run_times": {"this_property": ["The learned potential PET-OMat, first guess at the structure, which DFT may not use (8 atoms): 9 s on 4 vCPUs (AMD EPYC).", "The learned potential PET-OMat, screening and relaxations of candidate slabs, 3 runs (at most 128 atoms): from 53 s (1 face) to 4.2 min (13 faces) on 16 vCPUs, summing to 6.2 min.", "r²SCAN+rVV10 relaxation in a fixed cell (24 atoms, 16 k-points, cell with vacuum, 5 steps): 2.1 min on 4 vCPUs (Intel Xeon 6975P-C).", "r²SCAN+rVV10 relaxation in a fixed cell (32 atoms, 16 k-points, cell with vacuum, 2 steps): 30 s on 16 vCPUs (AMD EPYC).", "r²SCAN+rVV10 single point, 4 runs: from 15 s (8 atoms, 150 k-points) to 52 s (32 atoms, 25 k-points, cell with vacuum) on 4 vCPUs, summing to 2.4 min.", "r²SCAN+rVV10 single point with band energies, 2 runs: 5 s (8 atoms, 5×5×5 k-mesh, bands at 1 k-point) and 1.7 min (32 atoms, 25 k-points, bands at 20 k-points, cell with vacuum) on 4 vCPUs (Intel Xeon 6975P-C).", "HSE06 single point with band energies (8 atoms, 4×4×4 k-mesh, bands at 6 k-points): 34 s on 16 vCPUs (Intel Xeon).", "r²SCAN+rVV10 single point with band energies (8 atoms, 4×4×4 k-mesh, bands at 1 k-point): 7 s on 4 vCPUs (Intel Xeon).", "r²SCAN+rVV10 single point with band energies, 2 runs (cell with vacuum): 34 s (40 atoms, 20 k-points, bands at 16 k-points) and 67 s (32 atoms, 25 k-points, bands at 20 k-points) on 16 vCPUs.", "r²SCAN+rVV10 single point, 3 runs: from 21 s (8 atoms, 175 k-points) to 39 s (24 atoms, 9 k-points, cell with vacuum) on 4 vCPUs (Intel Xeon), summing to 87 s.", "r²SCAN+rVV10 single point, 5 runs (cell with vacuum): from 8 s (24 atoms, 9 k-points) to 29 s (24 atoms, 25 k-points) on 16 vCPUs, summing to 96 s.", "HSE06 single point, 3 runs (24 atoms, cell with vacuum): from 30 s (6 k-points) to 75 s (9 k-points) on 16 vCPUs, summing to 2.5 min.", "r²SCAN+rVV10 relaxation in a fixed cell, 4 runs (cell with vacuum): from 19 s (24 atoms, 12 k-points, 4 steps) to 34 s (24 atoms, 16 k-points, 7 steps) on 16 vCPUs (AMD EPYC), summing to 1.7 min.", "Together these used 4.5 vCPU-hours.", "These runs were for 3 cuts of its faces together."]}}